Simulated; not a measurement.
{"material": "amorphous Ta₂O₅ on monolayer MoTe₂", "family": "amorphous insulators on monolayer channels", "design": {"channel": "MoTe2", "host": "Ta", "guest": null, "share": 0.1, "nitrogen": 0}, "what": "one periodic stack of amorphous Ta₂O₅ and monolayer MoTe₂, with two interfaces", "formula": "Mo12Ta38H8O99Te24", "method": "A stack is periodic, with one perfect trigonal prismatic sheet of 12 formula units between the two faces of a film of the insulator. The film was melted and quenched alone by the learned potential PET-MAD, with every mass set to 25 u, and four hydrogens on each face, which extra anions balance (two H₂O in an oxide). Restraints kept it within 21 Å, the anions apart, and each hydrogen on an anion near its face. That potential, with D3's dispersion, laid the sheet on the film and set the stack's height. Then r²SCAN+rVV10 relaxed its atoms for up to about eight steps at Γ, and r²SCAN at one other k-point lined up the sheet and the film's middle by the potentials at their atoms. The insulator's edges are medians over 6 cells of the glass alone, which PET-MAD quenched and r²SCAN relaxed. They are from PBE0 with 1/ε∞ of exact exchange, in one snapshot of PET-MAD's zero-point and 300 K vibrations. The sheet is cut from the 2H crystal, as r²SCAN+rVV10 relaxes that. Its edges are the free sheet's in HSE06, each moved as spin–orbit coupling moves r²SCAN's. The code is our DFT code, but for the crystal, the spin–orbit shifts and the glass's ε∞, which are VASP's.", "check_against_measurements": {"summary": "This method failed its check, against 20 barriers for holes by photoemission on MoS₂ and WS₂ of one or more layers. A change of insulator was 1.31 eV off (root mean square), where 0.5 was allowed and predicting no change gives 1.28. The values were 1.0 eV off, and the worst, one each of TiO₂ and ZnO, 2.5 eV. Three changes of channel on silica were 0.95 eV off, against 0.57. Six conduction edges by internal photoemission were from 0.4 eV too low to 1.4 eV too high. These figures are from before hydrogen was tethered to the anions in the melt. The channel's gap, which the barrier for electrons subtracts, is unchecked, as are the density, the permittivity and the bonds.", "properties": {}}, "caveats": ["The barriers rest on the dipoles of the film's faces, which the potential and the assumed amount of hydrogen set, and the standard errors leave that out. The potential feels no long-range field, and nothing keeps a film unpolarised. So a stack's barriers are for the film's middle, between faces whose own can differ by 2 eV. An insulator that is grown on a sheet may meet it quite differently, and its screening of the sheet's gap isn't included.", "A stack has a gap if r²SCAN gives it over 0.3 eV at its one k-point. The others are averaged in, and the mean is unsound if they are the majority.", "By our own rule, a cell is partly crystallised if its cations' strongest Bragg peak is over half a perfect crystal's. Glassy ones have 0.15 to 0.4 of it, and some lie between.", "The hybrid's gaps of these glasses can miss those of real films by about 2 eV either way. Silica's is 9.9 eV against a measured 8.9 (Afanas'ev and Stesmans, 2000).", "The quick quench leaves defects in some films, such as molecules of water, or silicon with under four anions."], "this_stack": {"electron_barrier_ev": 0.481, "hole_barrier_ev": 3.825, "r2scan_gap_at_one_k_point_ev": 1.243}, "mean_of_all_stacks": {"electron_barrier_ev": 0.472, "hole_barrier_ev": 3.834, "percent_with_a_gap": 100.0}, "partly_crystallised": false, "strongest_bragg_peak_of_the_cations": 0.207, "closest_pair_across_without_hydrogen": {"atoms": "Te–O", "angstrom": 3.07}, "hydrogens_on_no_anion": 0, "quench_ps": 14.4, "structure_from_learned_potential": {"lattice_angstrom": [[12.271, 0.0, 0.0], [-6.135, 10.627, 0.0], [0.0, 0.0, 25.516]], "sites_fractional": [["Mo", 0.1447, 0.6634, 0.0808], ["Te", 0.8117, 0.3321, 0.0121], ["Te", 0.8105, 0.3301, 0.1521], ["Mo", 0.3124, 0.9973, 0.0815], ["Te", 0.9774, 0.6643, 0.0112], ["Te", 0.9793, 0.6638, 0.152], ["Mo", 0.1447, 0.1636, 0.0827], ["Te", 0.8136, 0.8313, 0.0104], ["Te", 0.8102, 0.8299, 0.1515], ["Mo", 0.3111, 0.4961, 0.0811], ["Te", 0.9799, 0.1653, 0.0112], ["Te", 0.9769, 0.1637, 0.1523], ["Mo", 0.4783, 0.8304, 0.0789], ["Te", 0.1448, 0.496, 0.0109], ["Te", 0.146, 0.4983, 0.1517], ["Mo", 0.4776, 0.3297, 0.0813], ["Te", 0.1452, 0.9979, 0.012], ["Te", 0.1463, 0.997, 0.1524], ["Mo", 0.6459, 0.6641, 0.0799], ["Te", 0.3087, 0.3274, 0.0118], ["Te", 0.3125, 0.3316, 0.1525], ["Mo", 0.8119, 0.9975, 0.0808], ["Te", 0.4776, 0.6614, 0.0095], ["Te", 0.4798, 0.6653, 0.149], ["Mo", 0.6441, 0.1637, 0.0814], ["Te", 0.31, 0.8305, 0.0097], ["Te", 0.3132, 0.8295, 0.1508], ["Mo", 0.8111, 0.4979, 0.0818], ["Te", 0.4776, 0.1634, 0.0106], ["Te", 0.4784, 0.1638, 0.1521], ["Mo", 0.9787, 0.8308, 0.082], ["Te", 0.6445, 0.4952, 0.0103], ["Te", 0.6435, 0.498, 0.1513], ["Mo", 0.9786, 0.3315, 0.0819], ["Te", 0.6466, 0.9992, 0.01], ["Te", 0.6426, 0.9941, 0.1501], ["O", 0.3151, 0.6526, 0.5876], ["O", 0.437, 0.3122, 0.771], ["O", 0.9761, 0.8177, 0.3824], ["O", 0.8713, 0.5291, 0.3935], ["Ta", 0.0492, 0.9875, 0.4222], ["O", 0.6087, 0.9715, 0.746], ["Ta", 0.4464, 0.7124, 0.4496], ["O", 0.0452, 0.5626, 0.8993], ["O", 0.8586, 0.8913, 0.6273], ["O", 0.1075, 0.12, 0.4722], ["O", 0.5757, 0.3659, 0.3765], ["O", 0.2343, 0.3826, 0.5286], ["O", 0.2208, 0.7763, 0.4106], ["O", 0.5722, 0.0322, 0.8637], ["O", 0.6174, 0.8649, 0.4446], ["Ta", 0.7332, 0.4189, 0.348], ["Ta", 0.6689, 0.2073, 0.8537], ["Ta", 0.25, 0.876, 0.4748], ["O", 0.5182, 0.1246, 0.7049], ["O", 0.3843, 0.8279, 0.7989], ["O", 0.6181, 0.3148, 0.8906], ["O", 0.5632, 0.5601, 0.7182], ["O", 0.5554, 0.0589, 0.6075], ["O", 0.7378, 0.9506, 0.833], ["O", 0.8368, 0.2905, 0.8876], ["O", 0.7763, 0.2208, 0.6806], ["O", 0.8682, 0.1566, 0.4529], ["Ta", 0.5427, 0.2815, 0.727], ["Ta", 0.0229, 0.8815, 0.6292], ["Ta", 0.9084, 0.0417, 0.6766], ["O", 0.9912, 0.3234, 0.7923], ["Ta", 0.3058, 0.8025, 0.3466], ["Ta", 0.8495, 0.6705, 0.4074], ["O", 0.0613, 0.5007, 0.5286], ["O", 0.7476, 0.1988, 0.7917], ["Ta", 0.1513, 0.1673, 0.5439], ["O", 0.175, 0.912, 0.6651], ["Ta", 0.935, 0.3465, 0.6357], ["O", 0.4745, 0.9154, 0.3348], ["O", 0.8422, 0.2644, 0.5746], ["O", 0.6552, 0.0946, 0.4049], ["O", 0.5137, 0.354, 0.6656], ["O", 0.5648, 0.2327, 0.8038], ["O", 0.0924, 0.007, 0.5727], ["O", 0.1466, 0.1992, 0.8168], ["Ta", 0.5181, 0.4915, 0.3913], ["O", 0.9508, 0.5052, 0.6158], ["O", 0.4144, 0.6611, 0.7346], ["O", 0.66, 0.0966, 0.5104], ["O", 0.8266, 0.5274, 0.5289], ["O", 0.3409, 0.0278, 0.4185], ["O", 0.7162, 0.7415, 0.7781], ["O", 0.1829, 0.3451, 0.7282], ["O", 0.7302, 0.9888, 0.6477], ["O", 0.0525, 0.0312, 0.68], ["Ta", 0.5111, 0.98, 0.5387], ["Ta", 0.9888, 0.4156, 0.8575], ["O", 0.4252, 0.5907, 0.5069], ["O", 0.8975, 0.4647, 0.8074], ["O", 0.4151, 0.8475, 0.4813], ["Ta", 0.8389, 0.8895, 0.8028], ["O", 0.4348, 0.5037, 0.3334], ["Ta", 0.4059, 0.4136, 0.5063], ["Ta", 0.3874, 0.6164, 0.2991], ["Ta", 0.5537, 0.521, 0.646], ["O", 0.2128, 0.2365, 0.6177], ["Ta", 0.1757, 0.3664, 0.8034], ["O", 0.8846, 0.9638, 0.4144], ["O", 0.5406, 0.752, 0.2753], ["O", 0.4925, 0.1331, 0.3256], ["O", 0.5278, 0.7374, 0.8264], ["Ta", 0.4991, 0.3366, 0.8467], ["O", 0.0092, 0.1909, 0.55], ["O", 0.1141, 0.9074, 0.467], ["O", 0.5157, 0.4764, 0.5685], ["O", 0.8672, 0.0116, 0.7459], ["O", 0.2482, 0.0239, 0.7675], ["O", 0.814, 0.6898, 0.4748], ["O", 0.2592, 0.6723, 0.2981], ["O", 0.7467, 0.2817, 0.3384], ["O", 0.3307, 0.2443, 0.5261], ["O", 0.1439, 0.7394, 0.5197], ["O", 0.724, 0.9912, 0.3392], ["Ta", 0.6189, 0.0873, 0.333], ["O", 0.5502, 0.8561, 0.5653], ["O", 0.4319, 0.3886, 0.9043], ["Ta", 0.9909, 0.6016, 0.5544], ["O", 0.8771, 0.8551, 0.8734], ["O", 0.0167, 0.9262, 0.7882], ["O", 0.4738, 0.8637, 0.6654], ["Ta", 0.1981, 0.3541, 0.6551], ["O", 0.5875, 0.481, 0.4793], ["O", 0.3872, 0.696, 0.3793], ["O", 0.5805, 0.5128, 0.8268], ["O", 0.2558, 0.9166, 0.3175], ["O", 0.7124, 0.5788, 0.6148], ["O", 0.7498, 0.4797, 0.2783], ["O", 0.6803, 0.107, 0.2616], ["O", 0.9833, 0.7401, 0.5882], ["O", 0.3758, 0.3838, 0.4325], ["O", 0.5689, 0.7029, 0.6369], ["Ta", 0.5224, 0.6039, 0.7846], ["Ta", 0.1941, 0.0757, 0.8262], ["O", 0.3636, 0.9935, 0.5273], ["O", 0.1454, 0.7521, 0.7587], ["Ta", 0.2315, 0.5388, 0.5317], ["Ta", 0.5665, 0.908, 0.8128], ["Ta", 0.8514, 0.3494, 0.7516], ["O", 0.1196, 0.3795, 0.8744], ["O", 0.9822, 0.4285, 0.7036], ["Ta", 0.3235, 0.0763, 0.3514], ["Ta", 0.2631, 0.6883, 0.7597], ["O", 0.6976, 0.7307, 0.5456], ["Ta", 0.6099, 0.0479, 0.6754], ["O", 0.2387, 0.6545, 0.686], ["O", 0.3654, 0.4931, 0.6482], ["Ta", 0.399, 0.6926, 0.6564], ["O", 0.1583, 0.0647, 0.3682], ["Ta", 0.7473, 0.0027, 0.4114], ["O", 0.7899, 0.9819, 0.5417], ["Ta", 0.6997, 0.5793, 0.5355], ["O", 0.3523, 0.474, 0.8072], ["O", 0.9883, 0.2159, 0.6598], ["O", 0.3264, 0.5234, 0.2432], ["O", 0.5464, 0.6405, 0.4209], ["O", 0.1231, 0.9643, 0.8829], ["Ta", 0.1065, 0.8727, 0.7343], ["Ta", 0.6909, 0.8475, 0.591], ["O", 0.3425, 0.2272, 0.3174], ["Ta", 0.8454, 0.1477, 0.5246], ["O", 0.3467, 0.1749, 0.8599], ["O", 0.7071, 0.6019, 0.3655], ["O", 0.7185, 0.384, 0.7304], ["O", 0.1147, 0.4199, 0.6148], ["O", 0.1774, 0.547, 0.8003], ["O", 0.2599, 0.6108, 0.4662], ["O", 0.9529, 0.789, 0.697], ["H", 0.5946, 0.8249, 0.2968], ["H", 0.7468, 0.0887, 0.2555], ["H", 0.7676, 0.439, 0.2498], ["H", 0.4199, 0.2793, 0.2992], ["H", 0.461, 0.4772, 0.9063], ["H", 0.1172, 0.6454, 0.8957], ["H", 0.0308, 0.9083, 0.8841], ["H", 0.8263, 0.852, 0.9029]]}, "structure_after_r2scan": {"lattice_angstrom": [[12.271, 0.0, 0.0], [-6.135, 10.627, 0.0], [0.0, 0.0, 25.516]], "sites_fractional": [["Mo", 0.0803, 0.637, 0.0784], ["Te", 0.7474, 0.3038, 0.0104], ["Te", 0.7463, 0.3052, 0.1499], ["Mo", 0.2482, 0.9716, 0.0786], ["Te", 0.9142, 0.6383, 0.0081], ["Te", 0.9158, 0.6385, 0.1498], ["Mo", 0.0803, 0.137, 0.0798], ["Te", 0.7504, 0.8067, 0.0081], ["Te", 0.7469, 0.8038, 0.1489], ["Mo", 0.2467, 0.4693, 0.0779], ["Te", 0.915, 0.1388, 0.009], ["Te", 0.9133, 0.1364, 0.1501], ["Mo", 0.4142, 0.8045, 0.0762], ["Te", 0.0782, 0.4675, 0.0091], ["Te", 0.0829, 0.4722, 0.1497], ["Mo", 0.4139, 0.3038, 0.0784], ["Te", 0.0807, 0.9717, 0.0091], ["Te", 0.0819, 0.9705, 0.15], ["Mo", 0.5823, 0.6388, 0.077], ["Te", 0.2451, 0.3012, 0.008], ["Te", 0.2484, 0.305, 0.1495], ["Mo", 0.7473, 0.9717, 0.0787], ["Te", 0.4133, 0.6354, 0.0064], ["Te", 0.4146, 0.6382, 0.1455], ["Mo", 0.5791, 0.1367, 0.0796], ["Te", 0.2455, 0.8045, 0.0074], ["Te", 0.2494, 0.804, 0.1481], ["Mo", 0.7487, 0.473, 0.0792], ["Te", 0.4144, 0.1377, 0.0078], ["Te", 0.4132, 0.1378, 0.1498], ["Mo", 0.9154, 0.8046, 0.0793], ["Te", 0.5826, 0.4709, 0.0083], ["Te", 0.5801, 0.4727, 0.1487], ["Mo", 0.9139, 0.3037, 0.0802], ["Te", 0.5824, 0.9734, 0.0076], ["Te", 0.5776, 0.9677, 0.1488], ["O", 0.3322, 0.6564, 0.588], ["O", 0.4529, 0.316, 0.7721], ["O", 0.981, 0.8192, 0.3824], ["O", 0.8815, 0.5397, 0.39], ["Ta", 0.0693, 0.9885, 0.4221], ["O", 0.6303, 0.9841, 0.7473], ["Ta", 0.462, 0.7095, 0.4458], ["O", 0.0738, 0.5987, 0.8945], ["O", 0.8774, 0.8981, 0.6273], ["O", 0.1279, 0.1198, 0.4739], ["O", 0.5992, 0.3663, 0.3893], ["O", 0.2507, 0.3871, 0.5293], ["O", 0.2494, 0.7945, 0.4103], ["O", 0.5987, 0.0518, 0.8638], ["O", 0.6343, 0.8537, 0.442], ["Ta", 0.7431, 0.4069, 0.3518], ["Ta", 0.6961, 0.2286, 0.8568], ["Ta", 0.2696, 0.8759, 0.4777], ["O", 0.5393, 0.1347, 0.7056], ["O", 0.4056, 0.8433, 0.7995], ["O", 0.628, 0.3215, 0.8932], ["O", 0.5804, 0.5716, 0.721], ["O", 0.5753, 0.0648, 0.6078], ["O", 0.7555, 0.958, 0.8352], ["O", 0.8646, 0.3227, 0.8873], ["O", 0.7937, 0.2237, 0.6793], ["O", 0.8825, 0.1619, 0.4524], ["Ta", 0.564, 0.2914, 0.7281], ["Ta", 0.0395, 0.8838, 0.6283], ["Ta", 0.9252, 0.0454, 0.678], ["O", 0.013, 0.3397, 0.7949], ["Ta", 0.3302, 0.8194, 0.3451], ["Ta", 0.8468, 0.6714, 0.4043], ["O", 0.0777, 0.5025, 0.5277], ["O", 0.7731, 0.2167, 0.7933], ["Ta", 0.1705, 0.1742, 0.5446], ["O", 0.1913, 0.9179, 0.6636], ["Ta", 0.9508, 0.3467, 0.6365], ["O", 0.4989, 0.9244, 0.3262], ["O", 0.8596, 0.2717, 0.5739], ["O", 0.6555, 0.0764, 0.4069], ["O", 0.5312, 0.3639, 0.6676], ["O", 0.6007, 0.2616, 0.8042], ["O", 0.1096, 0.0137, 0.5736], ["O", 0.1681, 0.2089, 0.8204], ["Ta", 0.5108, 0.4684, 0.3821], ["O", 0.9699, 0.5095, 0.617], ["O", 0.4324, 0.6735, 0.7358], ["O", 0.6775, 0.1003, 0.5104], ["O", 0.8411, 0.5271, 0.5317], ["O", 0.3727, 0.0491, 0.4231], ["O", 0.7338, 0.7474, 0.7832], ["O", 0.1972, 0.349, 0.7303], ["O", 0.7477, 0.9929, 0.6489], ["O", 0.068, 0.0324, 0.6818], ["Ta", 0.5289, 0.984, 0.5389], ["Ta", 0.0207, 0.4487, 0.858], ["O", 0.4411, 0.5939, 0.5075], ["O", 0.9238, 0.4875, 0.8052], ["O", 0.435, 0.8524, 0.4816], ["Ta", 0.8569, 0.8971, 0.806], ["O", 0.4354, 0.508, 0.328], ["Ta", 0.4268, 0.4207, 0.5072], ["Ta", 0.3745, 0.6101, 0.2947], ["Ta", 0.572, 0.5307, 0.6485], ["O", 0.2301, 0.2429, 0.6198], ["Ta", 0.1907, 0.3724, 0.8061], ["O", 0.9052, 0.9694, 0.418], ["O", 0.5188, 0.7335, 0.2593], ["O", 0.5243, 0.1519, 0.3288], ["O", 0.545, 0.7499, 0.8276], ["Ta", 0.5111, 0.3415, 0.848], ["O", 0.0276, 0.1977, 0.5495], ["O", 0.1341, 0.9078, 0.4662], ["O", 0.5313, 0.4901, 0.5723], ["O", 0.883, 0.0151, 0.747], ["O", 0.2625, 0.0351, 0.7642], ["O", 0.823, 0.6841, 0.4742], ["O", 0.2631, 0.6871, 0.2983], ["O", 0.7759, 0.2796, 0.3493], ["O", 0.3505, 0.2525, 0.53], ["O", 0.1663, 0.7404, 0.5213], ["O", 0.7584, 0.0084, 0.341], ["Ta", 0.6441, 0.0931, 0.3333], ["O", 0.5689, 0.8613, 0.5655], ["O", 0.4103, 0.3708, 0.898], ["Ta", 0.0064, 0.6008, 0.5553], ["O", 0.9091, 0.8732, 0.8755], ["O", 0.0312, 0.9298, 0.7873], ["O", 0.4928, 0.8713, 0.6659], ["Ta", 0.2154, 0.3598, 0.6574], ["O", 0.6031, 0.4765, 0.4859], ["O", 0.4037, 0.7072, 0.3759], ["O", 0.5888, 0.5191, 0.8307], ["O", 0.2904, 0.9462, 0.3225], ["O", 0.7309, 0.5857, 0.6176], ["O", 0.7314, 0.4474, 0.2817], ["O", 0.7097, 0.1223, 0.2632], ["O", 0.0022, 0.7447, 0.586], ["O", 0.3889, 0.3777, 0.4347], ["O", 0.5879, 0.7122, 0.6382], ["Ta", 0.5382, 0.6148, 0.7875], ["Ta", 0.2143, 0.0824, 0.8265], ["O", 0.3796, 0.9959, 0.5296], ["O", 0.1657, 0.7659, 0.7588], ["Ta", 0.2498, 0.5435, 0.5316], ["Ta", 0.5872, 0.9234, 0.8146], ["Ta", 0.8736, 0.3656, 0.7534], ["O", 0.1434, 0.4018, 0.8757], ["O", 0.0015, 0.4315, 0.7035], ["Ta", 0.3597, 0.1015, 0.3589], ["Ta", 0.2838, 0.7026, 0.7607], ["O", 0.7181, 0.7377, 0.5465], ["Ta", 0.6291, 0.0557, 0.6759], ["O", 0.2572, 0.6668, 0.6866], ["O", 0.3819, 0.5027, 0.6516], ["Ta", 0.415, 0.6993, 0.6576], ["O", 0.183, 0.0725, 0.3699], ["Ta", 0.7647, 0.0039, 0.4128], ["O", 0.8076, 0.989, 0.5418], ["Ta", 0.7168, 0.5832, 0.538], ["O", 0.3662, 0.4866, 0.8069], ["O", 0.0061, 0.22, 0.6608], ["O", 0.2857, 0.5006, 0.2474], ["O", 0.5339, 0.6144, 0.4177], ["O", 0.1367, 0.9649, 0.8801], ["Ta", 0.1214, 0.8818, 0.7335], ["Ta", 0.7096, 0.8537, 0.5918], ["O", 0.3937, 0.2792, 0.3386], ["Ta", 0.8637, 0.155, 0.5243], ["O", 0.3697, 0.1672, 0.8575], ["O", 0.7004, 0.5968, 0.3639], ["O", 0.741, 0.3945, 0.7267], ["O", 0.1319, 0.4235, 0.6159], ["O", 0.194, 0.5621, 0.8009], ["O", 0.2778, 0.6141, 0.4651], ["O", 0.9684, 0.7915, 0.6951], ["H", 0.5758, 0.8116, 0.277], ["H", 0.7854, 0.124, 0.2518], ["H", 0.7319, 0.4021, 0.2506], ["H", 0.3969, 0.2952, 0.3012], ["H", 0.4275, 0.4554, 0.904], ["H", 0.1274, 0.6863, 0.9022], ["H", 0.0418, 0.9147, 0.8813], ["H", 0.86, 0.8601, 0.9073]]}, "definitions": "The barrier for holes is the channel's valence edge less the insulator's, and that for electrons is the insulator's conduction edge less the channel's. By our own rule, the glass's valence edge passes over one filled level for every 20 anions, which in oxides usually puts it 0.2 to 0.7 eV under the highest, and with nitrogen can put it further. Its conduction edge passes over up to as many empty levels that are spread over fewer than ten atoms.", "run_times": ["r²SCAN and HSE06 on the channel in our DFT code, 2 runs (3 to 12 atoms): 17 to 235 s each on 16 vCPUs (AMD EPYC, Intel Xeon).", "melt, quench and vibrations of the glass with PET-MAD, 6 runs (98 atoms): 900 to 1,981 s each on 4 vCPUs (AMD EPYC, Intel Xeon).", "r²SCAN relaxation of the glass in our DFT code, 6 runs (98 atoms): 135 to 507 s each on 16 vCPUs (AMD EPYC, Intel Xeon).", "levels of the glass in our DFT code, once with HSE06 and twice with dielectric-dependent PBE0, 6 runs (98 atoms): 205 to 414 s each on 16 vCPUs (AMD EPYC).", "melt and quench of the film with PET-MAD, 16 runs (145 atoms): 1,955 to 2,826 s each on 4 vCPUs (AMD EPYC).", "relaxation of the sheet on the film with PET-MAD and D3, 16 runs (181 atoms): 426 to 715 s each on 4 vCPUs (AMD EPYC).", "r²SCAN+rVV10 relaxation of the stack in our DFT code, 16 runs (181 atoms): 100 to 354 s each on 16 vCPUs (AMD EPYC, Intel Xeon)."]}